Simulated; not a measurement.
{"formula": "Li4Mo5O17", "space_group": "P-1", "property": "band gap", "method": {"name": "HSE06, without phonons or spin–orbit coupling, but for the values that name the coupling", "program": "dft"}, "notes": ["Coordinates of k are in the reciprocal axes of the conventional cell."], "values": {"band_gap_eV": 4.51, "gap_type": "direct", "valence_top_at": "zone-boundary point k = (0.5, 0.5, 0.5)", "conduction_bottom_at": "zone-boundary point k = (0.5, 0.5, 0.5)", "least_direct_gap_eV": 4.51, "band_gap_with_spin_orbit_eV": 4.5}, "structure": {"cell": {"a": 6.814, "b": 9.474, "c": 10.816, "alpha": 73.41, "beta": 88.6, "gamma": 68.86}, "sites": [["Li", "2i", 0.0252, 0.2274, 0.0475], ["Li", "2i", 0.1932, 0.5969, 0.3121], ["Li", "2i", 0.1996, 0.717, 0.5663], ["Li", "2i", 0.2526, 0.0548, 0.3575], ["Mo", "2i", 0.1491, 0.0591, 0.6638], ["Mo", "2i", 0.2569, 0.4593, 0.8519], ["Mo", "2i", 0.3593, 0.8804, 0.0255], ["Mo", "2i", 0.3878, 0.3053, 0.6093], ["Mo", "2i", 0.4764, 0.2917, 0.2035], ["O", "2i", 0.0425, 0.4139, 0.9029], ["O", "2i", 0.055, -0.0021, 0.2727], ["O", "2i", 0.0871, 0.1185, 0.4959], ["O", "2i", 0.099, 0.2455, 0.6928], ["O", "2i", 0.1368, 0.8402, 0.0619], ["O", "2i", 0.2086, 0.6496, 0.8656], ["O", "2i", 0.2322, 0.4991, 0.6735], ["O", "2i", 0.247, 0.4004, 0.4606], ["O", "2i", 0.2516, 0.2519, 0.2371], ["O", "2i", 0.3082, 0.0715, 0.0352], ["O", "2i", 0.3408, 0.918, 0.8429], ["O", "2i", 0.3418, 0.8282, 0.6508], ["O", "2i", 0.3679, 0.6745, 0.4149], ["O", "2i", 0.4173, 0.4865, 0.2079], ["O", "2i", 0.4462, 0.3367, 0.0119], ["O", "2i", 0.4557, 0.097, 0.6265], ["O", "2i", 0.458, 0.246, 0.8229]], "relaxed_in": "r²SCAN", "starting_structure": "a calculated one from the Materials Project"}, "ground_state": {"method": "r²SCAN", "program": "dft", "energy_above_hull_meV_per_atom": 2, "band_gap_eV": 3.47, "magnetic_order": "none"}, "notes_on_the_results": {"notes": ["The gap with spin–orbit coupling is HSE06's, less the 0.01 eV that the coupling takes from the gap in r²SCAN on this structure."], "on_the_method": {"known_error": "In our tests on 35 oxides of early transition metals to which it gave over 4 eV, HSE06's gap was always wider than the measured one, mostly an edge of absorption, by 1.0 eV on average."}}, "run_times": {"this_property": ["HSE06 single point with band energies (52 atoms, 12 k-points, bands at 6 k-points): 34 s on 32 vCPUs (AMD EPYC).", "r²SCAN+SOC single point with band energies (52 atoms, 16 k-points, with a search for the band edges over many further k-points): 51 s on 16 vCPUs (AMD EPYC).", "Together these used 32 vCPU-minutes.", "Of these, the runs added for a study of the band edges with spin–orbit coupling (methods run: r²SCAN+SOC) used 14 vCPU-minutes.", "A calculation may also rest on runs that weren't added for it."]}}